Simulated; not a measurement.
{"reaction": "[WO₂Cl₂(H₂O)₂] + H⁺ + e⁻ ⇌ [WOCl₂(OH)(H₂O)₂]", "what": "Reduction of W(VI) with 2 × chloride, at a net charge of 0, to W(V), with a proton for each electron", "ligand": {"name": "chloride", "as_a_neutral_molecule": "HCl", "SMILES_without_its_movable_protons,_and_with_its_donors_numbered": "[Cl-:1]"}, "about": "An equilibrium in water at 25 °C and infinite dilution, of the sort that decides what wet etches, cleans and polishes dissolve and keep in solution. A complex here has one central atom, and is given in its lowest form found, with whatever number of bound waters that has. Ions and ligands are crossed to fill series, so many of these species would really precipitate, polymerise or react further, or form too slowly to be seen, and none of that is considered.", "series": ["Reduction of M(VI) with 2 × chloride, at a net charge of 0, to M(V), with a proton for each electron", "Reduction of W(VI) with 2 × L, at a net charge of 0, to W(V), with a proton for each electron", "Reduction of W(VI) with n × chloride, at a net charge of 0, to W(V), with a proton for each electron", "Reduction of W(VI) with 2 × chloride, at a net charge of q, to W(V), with a proton for each electron"], "method": {"solvent": "There are two models of the water, both inside a continuum. The fuller one gives each solute 12 explicit outer waters, beyond any that are bound to its centre. The other has no outer waters. The continuum has no hydrogen bonds, and hydrates small or highly charged ions too weakly, so without outer waters a reaction that neutralises charge is often too favourable by many powers of ten.", "structures": "The learned potential OrbMol-v2, with a cheap continuum and corrections from DFT, searched the number of bound waters, the donors, the protons' places, the shape and the conformation. The lowest forms were then relaxed in B3LYP-D4 by PySCF, in C-PCM water with SMD's radii, with def2-SVP on H to F, def2-TZVP on heavier atoms (less the main groups' f functions), and diffuse functions on N, chalcogens and halogens. They were ranked by their free energy in ωB97M-V, the main method, less 8 kJ/mol for each bound water, which is our estimate of its gain from outer waters. The lowest was given outer waters, as were any close second and any likely form with one or two more bound waters, which may last only among outer ones. The lowest of those was then taken, by that method and the potential's vibrations, or by DFT's own where those were in doubt. It's used in every method. The model with no outer waters uses the form from which that cluster was begun, which needn't be its own lowest. Except under its clusters, a species is described below as it is with no outer waters.", "outer_waters": "The learned potential searched about 250 arrangements of the outer waters on that form, and B3LYP-D4 relaxed the whole of the likeliest cluster in which the solute keeps its protons and ligands. Its vibrations are from one-sided differences of DFT's forces, less the potential's estimate of their anharmonic error. A solute X has the chemical potential of X(H₂O)₁₂, less that of (H₂O)₁₂ at a twelfth of the liquid's concentration. One minimum so stands for the liquid's many arrangements. Bound waters may come off as it relaxes, which leaves more than 12 outer ones, and those further ones are subtracted at water's own chemical potential. The solute's conformation isn't searched again among the waters, so it may keep an inner hydrogen bond that they would really open. A free ligand, or an ion with only water's ligands, usually has the mean of two or three independent searches. Any CCSD(T) value with outer waters is ωB97M-V's, plus what CCSD(T) changes in the reaction without them, in which each proton is for this counted as H₃O⁺ less H₂O. There is none if a species has another form among the waters.", "free_energies": "All methods share the terms for nuclear motion: a rigid rotor with B3LYP-D4's unscaled harmonic vibrations, from differences of its forces, with Grimme's free-rotor entropy for modes under about 100 cm⁻¹. Small imaginary wavenumbers, which waters' nearly free turns often give, count as real. The terms include the spin's multiplicity and the symmetry number, which for a complex and its clusters is that of its donors on the nearest ideal polyhedron, halved if it's chiral and its ligand isn't. A linear complex has the whole molecule's, if that is larger. Other forms, conformers and orbital degeneracy aren't counted. Solutes are at 1 mol/L, and water is the pure liquid.", "stand_ins": "So it searched again, with a closed-shell element standing in for the centre, for the outer waters of [WO₂Cl₂(H₂O)₂], and for the outer waters of [WOCl₂(OH)(H₂O)₂]. DFT relaxed both results with the real element, and the second was taken if it was clearly lower or a new form.", "energies": "Final energies are single points by PySCF, in the def2-TZVPD basis with density fitting, in SMD's continuum of water at 25 °C, with SMD18's radii for Br and I and at least 2 Å for each metal. Elements past Kr have def2's scalar-relativistic core potentials, and there is no other relativity, no spin–orbit coupling and no counterpoise correction. The second continuum is C-PCM, with 1.2 times the van der Waals radii (1.32 Å for H, and at least 2.4 Å for metals) and no surface tensions. The values in a vacuum are on the same structures. There most ions with two or more negative charges don't bind their last electrons, which only the basis holds in. Open shells are unrestricted. Several fillings of the centre's open shell were tried where its levels lie close.", "water": "With outer waters, a water molecule's chemical potential is the step from (H₂O)₁₂ to (H₂O)₁₃, by the means of about 16 searches of each. Without them, it's that of one molecule in the continuum, at 55.34 mol/L.", "electrons": "The electron is at the standard hydrogen electrode, with H₂ gas at 1 bar calculated in the same method.", "properties": "Charges, spins and Wiberg's bond orders are of ωB97M-V's orbitals in SMD, in intrinsic atomic orbitals that are built on the free atoms' Hartree–Fock orbitals. The frontier levels are that calculation's too, where the lowest empty one is often a diffuse state, and the dipole is about the centre of mass.", "tests": "Of 464 species that were searched again with twice the starts, 13 came out over 14 kJ/mol lower with outer waters, which is 2.5 powers of ten in a constant, and 13 as much higher. The largest fall was 25 kJ/mol. Of 925 searches of outer waters on ions that had several, 1 ended over 25 kJ/mol above their middle one, or the lower of two. Such a stray is left out, but wouldn't be noticed in a complex with a ligand, which nearly always has only one. In 189 reactions with no outer waters, ωB97M-V/def2-QZVPPD was 2.9 kJ/mol from the main method on average (4.2% of their free energies' mean size). In 189 reactions with no outer waters, ωB97M-V by Psi4 was 0.9 kJ/mol from the main method on average (1.3% of their free energies' mean size).", "runs": "The runs below include those on rival forms, whose warnings needn't apply to the forms that are used."}, "results": [{"model": "with 12 outer waters", "equation": "[WO₂Cl₂(H₂O)₂] + H⁺ + e⁻ ⇌ [WOCl₂(OH)(H₂O)₂]", "known_error": "Against 76 potentials that were measured, or follow from measured constants, ωB97M-V's values with 12 outer waters were 0.20 V off on average (34% of their mean size), with a mean error of +0.12. The other methods' average misses were: PBE0-D3(BJ) 0.19, r²SCAN-D4 0.31, CCSD(T) 0.08 (on 12). Between like-charged cases that differ only in the ion or the ligand, the 104 changes were off by 35% of their measured mean size, and 96% of the 83 of 0.2 V or more had the right sign. Within one oxidation state, the 46 changes were off by 14% of their measured mean size, and 100% of the 35 of 0.2 V or more had the right sign. The check of ωB97M-V, whose marks were 0.3 V, 50% and 85%, was passed. For the 4 with this case's charges, the mean error was +0.08. For the 6 with this ligand, the mean error was +0.02, with a standard deviation of 0.19. Too few have this ion to give an error for those.", "scatter": "Independent searches of one solute's outer waters scatter by about 6 kJ/mol, which here is a standard deviation of about 0.08 in the value.", "standard potential against the hydrogen electrode, in V": {"ωB97M-V": 0.33, "PBE0-D3(BJ)": 0.26, "r²SCAN-D4": 0.01}, "agreement": "The 3 methods agree in sign, and span 0.32, or 97% of ωB97M-V's value. They share the structures and the model of the water, whose errors aren't in that spread."}, {"model": "with no outer waters", "equation": "[WO₂Cl₂(H₂O)₂] + H⁺ + e⁻ ⇌ [WOCl₂(OH)(H₂O)₂]", "known_error": "Against 76 potentials that were measured, or follow from measured constants, ωB97M-V's values with no outer waters were 0.47 V off on average (83% of their mean size), with a mean error of +0.43. The other methods' average misses were: PBE0-D3(BJ) 0.36, r²SCAN-D4 0.27, LC-ωPBE-D3(BJ) 0.44, CCSD(T) 0.29 (on 12). Between like-charged cases that differ only in the ion or the ligand, the 104 changes were off by 29% of their measured mean size, and 99% of the 83 of 0.2 V or more had the right sign. Within one oxidation state, the 46 changes were off by 18% of their measured mean size, and 100% of the 35 of 0.2 V or more had the right sign. The check of ωB97M-V, whose marks were 0.3 V, 50% and 85%, was missed. For the 4 with this case's charges, the mean error was +0.25. For the 6 with this ligand, the mean error was +0.51, with a standard deviation of 0.38. Too few have this ion to give an error for those.", "standard potential against the hydrogen electrode, in V": {"ωB97M-V": 0.04, "PBE0-D3(BJ)": -0.06, "r²SCAN-D4": -0.32, "LC-ωPBE-D3(BJ)": 0.13}, "agreement": "The 4 methods differ in sign, and span 0.45. They share the structures and the model of the water, whose errors aren't in that spread.", "in_another_continuum": {"ωB97M-V in C-PCM": 0.05}}], "change_per_unit_of_pH_V": -0.059, "free_energy's_parts_kJ_per_mol, with H₂ as the reductant": {"ωB97M-V energy in a vacuum": -12.7, "ωB97M-V SMD solvation": -11.3, "B3LYP-D4 nuclear motion, with spin and symmetry": 19.9, "total with no outer waters": -4.1, "ωB97M-V change to the model with outer waters": -27.5, "total with 12 outer waters": -31.6}, "species": [{"species": "[WO₂Cl₂(H₂O)₂]", "spin": "singlet", "coordination_number": 6, "shape": "distorted octahedral", "opposite_each_other": ["Cl and Cl", "H₂O and O", "H₂O and O"], "bonds_to_the_centre": [{"donor": "Cl", "B3LYP-D4_lengths_Å": [2.371, 2.376], "ωB97M-V_bond_orders": [0.68, 0.67]}, {"donor": "O", "B3LYP-D4_lengths_Å": [1.72, 1.72], "ωB97M-V_bond_orders": [1.78, 1.78]}, {"donor": "H₂O", "B3LYP-D4_lengths_Å": [2.3, 2.324], "ωB97M-V_bond_orders": [0.24, 0.22]}], "ωB97M-V_charges_e": {"W": 1.81, "Cl, on average": -0.45, "H₂O, on average": 0.16, "O, on average": -0.61}, "most_positive_proton": {"on": "O", "ωB97M-V_charge_e": 0.444, "B3LYP-D4_bond_length_Å": 0.972}, "ωB97M-V_levels_eV": {"highest filled": -10.863, "lowest empty": -0.39}, "ωB97M-V_dipole_D": 12.35, "ωB97M-V_SMD_solvation_energy_kJ_per_mol": -128.9, "B3LYP-D4_zero_point_energy_kJ_per_mol": 152.5, "symmetry_number": 2, "searched": {"relaxations by the learned potential": 264, "constitutions ranked by DFT": 14, "forms that DFT began to relax": 6}, "B3LYP-D4_harmonic_wavenumbers_cm⁻¹": "91 121 135 159 166 174 183 193 233 249 274 278 320 322 342 378 452 624 649 922 992 1579 1585 3727 3738 3802 3814", "B3LYP-D4_atoms_Å": "W 0.000 0.000 0.000; Cl 2.256 -0.684 0.294; Cl -2.173 -0.137 -0.938; O -0.402 -2.262 0.350; O 0.352 1.602 -0.520; O -0.428 0.196 1.654; O 0.466 -0.920 -2.056; H -0.099 -2.638 1.194; H 1.237 -1.501 -2.178; H -0.165 -2.907 -0.338; H -0.240 -1.271 -2.625", "its_clusters_with_outer_waters": [{"hydrogen_bonds_given_to_the_outer_waters": 4, "hydrogen_bonds_taken_from_them": 4, "ωB97M-V_charge_on_them_e": 0.21, "B3LYP-D4_bonds_to_the_centre_Å": {"Cl": [2.386, 2.402], "O": [1.722, 1.731], "H₂O": [2.23, 2.267]}, "ωB97M-V_chemical_potential_less_that_with_no_outer_waters_kJ_per_mol": 5.6}], "the_first_cluster's_B3LYP-D4_atoms_Å": "W 0.000 0.000 0.000; Cl 2.176 -0.038 -1.016; Cl -2.178 -0.721 0.656; O 0.507 -2.175 0.393; O -0.484 1.534 -0.616; O 0.568 0.356 1.596; O -0.569 -0.916 -1.952; H 0.156 -2.574 1.237; H -0.444 -1.893 -2.071; H 0.343 -2.828 -0.340; H -1.471 -0.666 -2.347; O 0.168 -3.490 -1.883; H 1.100 -3.487 -2.228; H -0.235 -4.340 -2.113; O -2.803 -0.210 -3.066; H -3.481 -0.902 -3.035; H -2.537 -0.137 -4.020; O 3.421 -5.240 0.974; H 3.258 -4.315 1.278; H 2.539 -5.613 0.824; O 5.449 -2.025 0.169; H 4.612 -2.094 0.688; H 5.381 -1.186 -0.311; O 4.685 -4.259 -1.328; H 4.237 -4.730 -0.587; H 5.077 -3.470 -0.884; O 2.370 -2.170 -5.208; H 2.552 -2.554 -4.317; H 1.896 -2.866 -5.689; O 1.698 -1.371 3.598; H 1.383 -0.653 3.014; H 1.000 -2.050 3.496; O 0.713 -0.083 -4.443; H 1.285 -0.831 -4.742; H 0.429 -0.329 -3.542; O 2.691 -2.976 -2.605; H 2.673 -2.121 -2.140; H 3.431 -3.488 -2.172; O 3.102 -2.549 1.491; H 2.334 -2.393 0.905; H 2.797 -2.158 2.343; O -1.762 0.063 -5.561; H -1.913 -0.697 -6.143; H -0.822 -0.026 -5.252; O -0.293 -3.203 2.731; H -0.147 -4.158 2.825; H -1.225 -3.062 2.964"}, {"species": "[WOCl₂(OH)(H₂O)₂]", "spin": "doublet", "spins_tried": ["doublet"], "ωB97M-V_⟨S²⟩": 0.756, "coordination_number": 6, "shape": "distorted octahedral", "opposite_each_other": ["Cl and H₂O", "Cl and OH", "H₂O and O"], "bonds_to_the_centre": [{"donor": "Cl", "B3LYP-D4_lengths_Å": [2.367, 2.426], "ωB97M-V_bond_orders": [0.72, 0.61]}, {"donor": "O", "B3LYP-D4_lengths_Å": [1.708], "ωB97M-V_bond_orders": [1.88]}, {"donor": "OH", "B3LYP-D4_lengths_Å": [1.948], "ωB97M-V_bond_orders": [0.76]}, {"donor": "H₂O", "B3LYP-D4_lengths_Å": [2.157, 2.351], "ωB97M-V_bond_orders": [0.35, 0.21]}], "ωB97M-V_charges_e": {"W": 1.7, "Cl, on average": -0.51, "O": -0.6, "OH": -0.45, "H₂O, on average": 0.18}, "ωB97M-V_spin_on_the_centre": 0.95, "most_positive_proton": {"on": "O", "ωB97M-V_charge_e": 0.453, "B3LYP-D4_bond_length_Å": 0.975}, "ωB97M-V_levels_eV": {"highest filled": -8.413, "lowest empty": -0.2}, "ωB97M-V_dipole_D": 13.52, "ωB97M-V_SMD_solvation_energy_kJ_per_mol": -140.2, "B3LYP-D4_zero_point_energy_kJ_per_mol": 177.5, "symmetry_number": 0.5, "searched": {"relaxations by the learned potential": 132, "constitutions ranked by DFT": 10, "forms that DFT began to relax": 7}, "other_forms": [{"form": "[WOCl₂(OH)(H₂O)]", "spin": "doublet", "shape": "square pyramidal", "donors": {"Cl": 2, "H₂O": 1, "OH": 1, "O": 1}, "free_energy_above_it_with_no_outer_waters_kJ_per_mol": {"ωB97M-V": 20.4, "PBE0-D3(BJ)": 13.3, "r²SCAN-D4": 18.2, "LC-ωPBE-D3(BJ)": 18.5}}], "B3LYP-D4_harmonic_wavenumbers_cm⁻¹": "99 121 125 156 158 173 178 179 199 232 247 258 284 296 322 337 360 434 573 594 690 742 977 1563 1585 3701 3740 3756 3774 3820", "B3LYP-D4_atoms_Å": "W 0.000 0.000 0.000; Cl 0.680 -2.158 -0.697; Cl 1.206 -0.141 2.101; O 1.133 0.938 -0.869; O -1.577 -0.089 -1.139; O -1.524 -1.126 1.391; O -1.039 1.691 0.844; H -1.006 1.862 1.802; H -1.957 1.843 0.553; H -1.433 -1.090 2.358; H -1.716 -0.882 -1.681; H -2.465 -0.980 1.195", "its_clusters_with_outer_waters": [{"hydrogen_bonds_given_to_the_outer_waters": 5, "hydrogen_bonds_taken_from_them": 2, "ωB97M-V_charge_on_them_e": 0.33, "B3LYP-D4_bonds_to_the_centre_Å": {"Cl": [2.404, 2.449], "O": [1.716], "OH": [1.951], "H₂O": [2.088, 2.307]}, "ωB97M-V_chemical_potential_less_that_with_no_outer_waters_kJ_per_mol": -21.9}], "the_first_cluster's_B3LYP-D4_atoms_Å": "W 0.000 0.000 0.000; Cl 1.623 -1.125 -1.369; Cl 1.732 0.996 1.416; O -0.225 1.378 -0.998; O -1.384 -1.233 -0.607; O 0.417 -1.740 1.457; O -1.377 0.500 1.487; H -1.090 0.831 2.396; H -2.205 -0.071 1.631; H 0.987 -1.605 2.261; H -1.156 -2.011 -1.179; H -0.396 -2.226 1.769; O -4.055 -0.864 -0.742; H -4.437 -1.652 -1.157; H -3.072 -0.998 -0.782; O -1.799 -3.065 2.187; H -1.844 -3.448 3.076; H -2.505 -2.370 2.149; O -5.010 0.251 3.772; H -5.208 -0.313 4.534; H -4.423 0.969 4.125; O 1.943 -1.683 3.671; H 2.413 -2.554 3.579; H 2.628 -0.998 3.690; O -0.891 -4.941 0.279; H -1.319 -4.324 0.912; H 0.068 -4.807 0.442; O -0.419 -1.200 4.974; H -1.063 -1.761 4.513; H 0.450 -1.438 4.570; O -0.842 1.239 3.933; H -0.661 0.364 4.378; H -0.042 1.774 4.055; O -3.480 -0.968 1.909; H -3.929 -0.957 1.030; H -4.088 -0.556 2.579; O 1.762 -4.074 0.728; H 1.371 -3.175 0.825; H 2.316 -4.033 -0.067; O 3.068 -4.085 3.155; H 2.643 -4.195 2.270; H 2.724 -4.812 3.696; O -3.324 2.244 4.576; H -2.404 1.924 4.412; H -3.356 2.448 5.523; O -0.956 -3.493 -2.047; H -0.041 -3.483 -2.368; H -0.940 -4.086 -1.252"}], "run_times": ["a search by a learned potential (OrbMol-v2, with a cheap continuum), with single points by B3LYP-D4 in C-PCM water in PySCF, 2 runs (3 to 14 atoms): 18 to 136 s each on 8 vCPUs (AMD EPYC).", "relaxation of the likeliest forms by B3LYP-D4 in C-PCM water, in PySCF, 3 runs (11 to 12 atoms): 114 to 420 s each on 8 vCPUs (AMD EPYC).", "a search by a learned potential (OrbMol-v2, with a cheap continuum), with single points and forces by B3LYP-D4 in C-PCM water in PySCF, 2 runs (14 to 15 atoms): 164 to 253 s each on 8 vCPUs (AMD EPYC).", "relaxation of the likeliest forms by B3LYP-D4 in C-PCM water, in PySCF (3 atoms): 17 s on 4 vCPUs (AMD EPYC).", "vibrations by B3LYP-D4 in C-PCM water, in PySCF, 2 runs (2 to 3 atoms): 5 to 7 s each on 4 vCPUs (AMD EPYC).", "def2-TZVPD single points in PySCF, in four functionals in SMD water, and in ωB97M-V also in C-PCM and a vacuum, 10 runs (2 to 12 atoms): 5 to 475 s each on 4 vCPUs (AMD EPYC, Intel Xeon).", "vibrations by B3LYP-D4 in C-PCM water, in PySCF, 4 runs (9 to 12 atoms): 104 to 175 s each on 16 vCPUs (AMD EPYC).", "a search for forms with more bound waters by a learned potential (OrbMol-v2, with a cheap continuum), with single points by B3LYP-D4 in C-PCM water in PySCF (14 atoms): 43 s on 8 vCPUs (AMD EPYC).", "a search of outer waters by a learned potential (OrbMol-v2, with a cheap continuum), 2 runs (47 to 48 atoms): 744 to 860 s each on 32 vCPUs (AMD EPYC, Intel Xeon).", "relaxation with outer waters by B3LYP-D4 in C-PCM water, in PySCF, 4 runs (47 to 48 atoms): 717 to 1,494 s each on 16 vCPUs (AMD EPYC).", "a search of outer waters by a learned potential (OrbMol-v2, with a cheap continuum), with a closed-shell stand-in for the centre, 2 runs (47 to 48 atoms): 819 to 1,229 s each on 32 vCPUs (AMD EPYC, Intel Xeon).", "vibrations with outer waters by B3LYP-D4 in C-PCM water, in PySCF, 5 runs (47 to 48 atoms): 1,298 to 1,825 s each on 32 vCPUs (AMD EPYC).", "def2-TZVPD single points in PySCF, in three functionals in SMD water, 2 runs (47 to 48 atoms): 963 to 1,691 s each on 16 vCPUs (AMD EPYC).", "relaxation by B3LYP-D4 in C-PCM water, in PySCF (2 atoms): 17 s on 4 vCPUs (AMD EPYC)."]}